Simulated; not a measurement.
{"formula": "TaV2Te6", "space_group": "C2/m", "property": "plasma frequency and Fermi velocity", "method": {"name": "r²SCAN+rVV10", "program": "The DFT code and BoltzTraP2 26.3.1", "known_error": "In our tests on 28 metals, its plasma frequencies missed the measured ones by 13% in the median and were mostly too high, most of all in the magnets Fe and FeSn, at 1.7 and 2.6 times the measured."}, "notes": ["BoltzTraP2 interpolated the bands from 637 irreducible k-points. The sums over the Fermi surface are at 300 K, without spin–orbit coupling. The plasma frequency is Drude's, unscreened. All electrons are taken to have one mean free path λ, which isn't calculated. Correlations that make electrons heavier are left out.", "These are the figures of the magnetic order that is given, and can change much with that order.", "The remaining notes are on the crystal's structure and ground state.", "r²SCAN+rVV10 can give a metal moments that are too large, or that the real one lacks, and can choose the wrong order."], "caution": "The crystal's structure or ground state is in some doubt; see the notes after the results.", "values": {"plasma_frequency_eV": 1.7, "rms_fermi_velocity_1e5_m_per_s": 3.52, "resistivity_times_mean_free_path_1e-16_ohm_m2": 69.8, "lowest_plasma_frequency_eV": 0.38, "highest_plasma_frequency_eV": 2.25, "resistivity_times_mean_free_path_along_best_axis_1e-16_ohm_m2": 37.6, "resistivity_times_mean_free_path_along_worst_axis_1e-16_ohm_m2": 873, "spin_polarisation_of_current_percent": -63}, "structure": {"cell": {"a": 14.042, "b": 3.764, "c": 10.917, "beta": 120.84}, "sites": [["Ta", "2a", 0, 0, 0], ["V", "4i", 0.3281, 0, 0.6535], ["Te", "4i", 0.0056, 0, 0.2559], ["Te", "4i", 0.3327, 0, 0.4139], ["Te", "4i", 0.3305, 0, 0.9107]], "relaxed_in": "r²SCAN+rVV10", "starting_structure": "a calculated one from the Alexandria database"}, "ground_state": {"method": "r²SCAN+rVV10", "program": "dft", "energy_above_hull_meV_per_atom": 62, "magnetic_order": "ferromagnetic", "kind_of_order_is_decided_in_this_method": false}, "notes_on_the_results": {"notes": ["The plasma frequency is 2.25 eV along b, 1.85 at 8° from the normal to the ab plane and 0.38 at 8° from a, with a root mean square of 1.70.", "The resistivity times λ is 37.6 × 10⁻¹⁶ Ω m² along b, 65.6 at 8° from the normal to the ab plane and 873 at 8° from a, with a harmonic mean of 69.8.", "The mean plasma frequency is 0.73 eV for the majority spin and 1.53 eV for the minority spin, which add in squares. In these sums the two spins have 0.14 and 0.11 states per eV and atom, with root-mean-square velocities of 2.01 and 4.81 × 10⁵ m/s. With one relaxation time, the current's spin polarisation is 63%, in favour of the minority spin.", "The remaining notes are on the crystal's structure and ground state.", "Another structure of this formula, one from OQMD in space group C2/m too but with its atoms arranged differently, lies 5 meV per atom below the crystal.", "The magnetic order is undecided, since the lowest states are too close to rank with confidence.", "Spin–orbit coupling takes the ground state's density of states at the Fermi level from 0.28 to 0.23 per eV per atom."]}, "run_times": {"this_property": ["r²SCAN+rVV10 single point with band energies, 5 runs (9 atoms, 450 k-points, spin-polarised): from 35 s (bands at 88 k-points) to 58 s (bands at 320 k-points) on 16 vCPUs (AMD EPYC), summing to 4.4 min.", "BoltzTraP2, band interpolation and Boltzmann transport, 3 runs (9 atoms, 11 bands): from 4 s (88 irreducible k-points) to 5 s (637 irreducible k-points) on 4 vCPUs (AMD EPYC), summing to 14 s.", "Together these used 71 vCPU-minutes."]}}